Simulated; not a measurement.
{"material": "amorphous Y₇₀Al₁₁Zr₁₀Hf₉ oxynitride with 12% N", "nominal_atomic_percent": {"Al": 4.39, "Hf": 3.59, "N": 7.21, "O": 52.87, "Y": 27.95, "Zr": 3.99}, "how_its_cells_were_made": "The learned potential PET-MAD-S 1.6 cooled 6 melts of about 98 atoms (starting temperature 3400 to 4200 K) at 75 to 260 K/ps, with its pressure corrected to DFT's, to 45% of their starting temperature, and then to 300 K in a few ps. VASP, in r²SCAN+rVV10 without spin, then relaxed each glass's atoms and volume at 0 K. Springs kept the hot anions from pairing. So fast a quench leaves more disorder than a real glass has, and the composition may really crystallise or unmix.", "cell": "Number 2 of 6. One cell's values scatter about the glass's.", "atoms_in_the_cell": {"Al": 5, "Hf": 3, "N": 7, "O": 53, "Y": 28, "Zr": 4}, "structure": {"method": "A learned potential's quench, last relaxed in r²SCAN+rVV10 by our DFT code.", "cubic_cell_side_angstrom": 11.277, "positions_angstrom": {"Al": [[7.91, 8.27, 8.99], [5.61, 0.13, 4.76], [5.81, 8.84, 2.41], [4.28, 6.24, 1.97], [1.03, 8.61, 10.45]], "Hf": [[2.44, 11.23, 10.9], [9.81, 10.83, 10.55], [8.87, 5.77, 6.82]], "N": [[2.47, 0.36, 8.7], [2.78, 9.1, 10.35], [0.94, 1.34, 5.83], [8.12, 9.86, 9.82], [0.77, 7.78, 8.85], [4.54, 5.06, 3.28], [4.15, 11.16, 5.86]], "O": [[2.97, 1.4, 3.11], [9.49, 7.41, 5.81], [2.38, 4.14, 7.61], [1.08, 9.9, 6.97], [4.98, 2.75, 1.0], [4.19, 6.3, 8.84], [4.44, 0.47, 10.81], [10.21, 6.38, 2.75], [2.98, 6.63, 0.84], [7.81, 4.27, 1.51], [0.4, 7.83, 0.64], [1.76, 1.79, 0.14], [8.51, 2.04, 7.26], [2.83, 10.58, 1.49], [4.34, 7.89, 2.84], [10.01, 9.07, 3.65], [5.57, 1.7, 3.9], [4.33, 2.85, 9.3], [6.87, 5.75, 6.95], [7.34, 8.16, 2.93], [9.49, 1.46, 10.88], [6.79, 0.73, 0.57], [9.21, 7.23, 8.43], [1.0, 6.06, 5.94], [7.16, 0.05, 5.54], [3.35, 8.23, 6.89], [9.25, 10.31, 1.12], [0.46, 10.3, 10.69], [9.68, 10.34, 5.98], [5.81, 8.29, 5.34], [4.23, 5.81, 6.12], [5.63, 9.23, 0.7], [1.71, 3.52, 4.48], [10.19, 10.99, 8.48], [7.23, 4.53, 4.41], [9.16, 6.68, 11.28], [7.17, 3.69, 9.85], [11.08, 3.82, 2.06], [8.32, 2.29, 3.48], [1.68, 6.58, 3.12], [5.19, 2.6, 6.53], [1.6, 9.17, 4.02], [4.94, 9.7, 8.76], [6.57, 7.36, 9.59], [10.86, 0.78, 2.78], [0.17, 2.46, 8.45], [7.57, 8.92, 7.33], [5.43, 10.31, 3.35], [0.91, 4.85, 10.52], [5.6, 6.28, 0.82], [9.74, 4.47, 5.52], [6.51, 0.84, 9.06], [9.86, 4.75, 8.28]], "Y": [[4.6, 0.86, 7.93], [3.17, 1.89, 5.1], [0.72, 5.67, 1.37], [5.52, 7.78, 7.47], [10.49, 8.85, 7.44], [1.96, 3.15, 9.63], [2.71, 5.34, 4.55], [6.1, 3.56, 2.67], [8.08, 9.1, 5.0], [1.12, 2.14, 2.29], [9.24, 2.8, 9.08], [0.03, 10.8, 4.49], [2.24, 8.54, 1.93], [2.27, 6.37, 7.69], [4.49, 7.54, 10.62], [3.69, 9.2, 4.94], [4.91, 4.4, 7.74], [8.89, 1.12, 1.78], [9.29, 8.18, 1.74], [10.64, 6.22, 9.76], [7.37, 2.48, 5.44], [4.59, 0.64, 1.89], [0.41, 3.63, 6.34], [8.12, 11.15, 7.58], [11.28, 7.36, 4.36], [7.34, 5.56, 11.11], [5.9, 6.17, 4.69], [9.26, 4.39, 3.21]], "Zr": [[5.84, 2.29, 10.57], [0.67, 0.59, 7.63], [6.24, 10.48, 10.48], [2.72, 9.56, 8.31]]}}, "density": {"method": "The volume that VASP's r²SCAN+rVV10 gave after the learned potential's quench.", "known_error": "It was 4% from the measured density (root mean square) in 45 oxide glasses and dense films.", "g_per_cm3": 5.18}, "thermal_conductivity": {"method": "Calculated by the harmonic theory of Allen and Feldman, in r²SCAN+rVV10 without spin, by our plane-wave PAW DFT code. That relaxed the cell's atoms again at its volume, to 0.003 eV/Å, and found its force constants by perturbation theory, at 500 eV and Γ. They were interpolated to 4×4×4 wavevectors, with the long-ranged forces of the Born charges. A mode's diffusivity sums its couplings to the others by the heat flux, and we gave that sum's delta function a Gaussian's standard deviation of 1 meV, which is four spacings of the lower half of the modes. The modes have Bose–Einstein statistics, and the structure is frozen at every temperature. Anharmonicity, the long free paths of sound waves, any electrons' heat and a film's interfaces are left out.", "known_error": "It usually reads low, and it failed its check on films. For about 55 bulk oxide glasses at room temperature, it gave a median 0.8 of the measured value, and 0.65 to 1.1 for eight in ten. About a quarter of those were measured as diffusivities, which we multiplied by our own heat capacities. For 19 oxide and nitride films the median was 0.8 too, but that range was 0.5 to 1.6, and it predicted the changes between one laboratory's films no better than assuming none. In–Zn and In–Ga–Zn oxides read 0.45 to 0.75, and no oxide of Hf or Zr could be checked. Other temperatures are nearly unchecked, and the cold values can be much lower still, as Si₃N₄'s was at 100 K.", "at_300_k_w_per_m_k": 0.853, "along_x_y_and_z_at_300_k_w_per_m_k": [0.828, 0.837, 0.896], "by_temperature_w_per_m_k": {"100 K": 0.46, "150 K": 0.622, "200 K": 0.731, "250 K": 0.804, "300 K": 0.853, "400 K": 0.913, "500 K": 0.945, "600 K": 0.964}}, "dielectric_response": {"method": "Perturbation theory in r²SCAN+rVV10 by our DFT code, on a shifted 2×2×2 mesh, with the ions' part from the harmonic modes at Γ. One soft mode can dominate that part in a cell.", "known_error": "These weren't themselves checked against measurements. In 356 oxide cells both constants were a median 2% above those of a method in VASP, whose static constant erred by about 25% against measured oxides. That one was 1.6 to 1.8 times too high for five of nine films with much La or Zr, and only 0.4 to 0.6 of the four highest measured constants, those of Nb₂O₅, SrTa₂O₆, LaLuO₃ and a bismuth borate.", "electronic_dielectric_constant": 4.08, "static_dielectric_constant": 17.4, "mean_born_charges_e": {"Al": 2.55, "Hf": 4.52, "N": -2.79, "O": -2.42, "Y": 3.7, "Zr": 4.42}}, "notes_on_the_results": {"remarks": ["1 of the 6 melts showed Bragg peaks at first, and ended amorphous only when cooled again, faster."]}, "run_times": ["r²SCAN+rVV10 relaxation, perturbation theory with a field and Allen–Feldman sums in our DFT code (100 atoms): 628 s on 16 vCPUs (AMD EPYC)."]}